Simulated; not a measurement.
{"material": "amorphous SiO₂/largely crystalline HfO₂ with an oxide layer of 50% In and 50% Ti", "family": "dipole layers between amorphous silica and largely crystalline hafnia", "design": {"dopant": "In", "codopant": "Ti", "share": 50}, "added_cations_1e14_per_cm2": {"In": 3.63, "Ti": 3.63}, "method": "Learned potentials made this structure. NEP89 quenched the two films, and PET-MAD relaxed them, and then, with every mass set to 25 u, melted the middle of the stack at 5000 K, held it at 3200 K for 4.5 ps, cooled it to 1400 K in 9 ps and then to 100 K, and relaxed it. r²SCAN at 500 eV (PAW, Γ point, dipole correction) then relaxed it for up to 12 steps, towards 0.12 eV/Å. Atoms tagged 0 stayed where the potentials put them, and those tagged 2 moved as one body. The undoped stacks' and crystalline oxides' values were calculated beforehand in the DFT code, with the same PAW files. A threshold shift is the vacuum step of a blank, which is the same stack with a layer of HfO₂, less this stack's.", "check_against_measurements": "This method missed its check: for six elements, differences between mean shifts were 0.32 V off, where 0.25 was allowed and predicting no change gives 0.44. That supports a large change's direction, and not its size. The other quantities are unchecked. No measured shift was compared for In. Measured with Ti alone, in other stacks: about +0.25 V for 1 nm of its oxide (Maeng et al., Applied Physics Letters 96, 082905, 2010).", "limits": "There is no silicon channel, gate metal or fixed charge, and the layer was put at the interface by hand. The potentials have no explicit long-range electrostatics. PET-MAD's energies favour large dipoles more than r²SCAN's do, so it probably exaggerates differences between layers. The slab's free faces can set its gap. The melt's height is fixed by an assumed volume for each oxide, which the added thickness mostly repeats.", "note": "This is one small glass. Its step scatters from glass to glass by 0.6 to 1.2 V, depending on the layer, so only the mean of many is a prediction. A state's shares are as the DFT code divides it among the atoms, and another division would give other shares.", "zero_of_the_shifts": "The blank only adds HfO₂ to HfO₂, which should shift nothing, yet its vacuum step lies 0.26 ± 0.05 V from that of the stack with no layer, for an unknown cause. So the zero of these shifts is unsure by about that much, and those from the blank were mostly more negative than the measured ones. This layer's mean shift is negative from the blank and positive from the stack with no layer, so the calculation doesn't show which way it moves a threshold.", "threshold_shift_of_all_cells_V": {"mean": -0.048, "standard_error": 0.059, "cells": 126, "mean_from_the_stack_with_no_layer": 0.223}, "r2SCAN": {"vacuum_step_hafnia_less_silica_eV": -0.733, "slab_gap_eV": 3.015, "highest_filled_state_shares": {"O": 0.95, "Si": 0.0, "Hf": 0.05, "Ti": 0.0, "In": 0.0}, "lowest_empty_state_shares": {"O": 0.43, "Si": 0.04, "Hf": 0.02, "Ti": 0.24, "In": 0.27}, "threshold_shift_V": -0.928, "largest_force_left_eV_per_angstrom": 0.576, "dopants": {"In": {"effective_coordination_number": 4.62, "oxygen_bond_angstrom": 2.12, "share_of_its_oxygens_on_Si": 0.41, "share_of_its_oxygens_on_Hf": 0.47}, "Ti": {"effective_coordination_number": 3.86, "oxygen_bond_angstrom": 1.838, "share_of_its_oxygens_on_Si": 0.2, "share_of_its_oxygens_on_Hf": 0.67}}, "Si_O_Si_bridges": 44, "oxygens_on_one_Si": 8, "O_O_bonds": 0}, "structure_from_the_learned_potentials": {"cell_angstrom": [10.5, 10.5, 29.0], "elements": "O O O O O O Si O O O O Si O Si O O O O O O Si Si O O O Si O O Si Si O O Si O O O Si Si O O O Si O Si O Si O O O O O Si Si Si O O Si Si O Si O Si O Si O O O Si O O O Si O Hf Hf O O Hf O Hf Hf O O Hf O O Hf O O O O O Hf Hf Hf O O O O O O Hf O Hf O O O Hf O Hf O Hf Hf Hf O O Hf O O O O O O Hf O O O O O O O O Hf O O O Hf Hf O O Hf Hf O O Ti In O O O O O Ti O O O O In O Ti O O O O Ti In In", "tags": "0111001010010010101010111001010000101100101101000110011100100100110111011222112211222222211111112221222212221112211111212111122211211221212221111111111111111111111111", "positions_angstrom": [[5.513, 0.102, 5.531], [9.754, 0.83, 10.005], [1.032, 4.995, 10.515], [6.141, 7.349, 10.568], [1.048, 9.253, 6.294], [4.401, 6.578, 8.419], [4.332, 3.644, 9.646], [0.268, 1.223, 5.49], [4.937, 2.44, 10.543], [9.171, 1.807, 7.476], [7.974, 6.078, 5.361], [5.881, 10.329, 13.63], [6.774, 4.021, 6.34], [9.333, 6.546, 8.103], [9.146, 1.522, 12.55], [2.059, 8.61, 8.608], [9.582, 9.39, 11.723], [5.366, 3.629, 8.421], [9.428, 6.424, 9.702], [2.837, 3.448, 8.981], [5.07, 7.726, 9.403], [8.251, 4.642, 6.14], [4.248, 4.858, 10.711], [10.234, 6.736, 12.131], [5.907, 5.067, 15.511], [6.03, 10.327, 8.545], [4.247, 4.987, 6.377], [6.076, 0.167, 10.131], [10.263, 1.562, 8.628], [2.422, 8.999, 10.093], [8.074, 7.434, 7.548], [4.642, 2.486, 6.122], [9.298, 1.867, 5.856], [9.106, 3.44, 5.418], [0.971, 0.554, 12.228], [2.879, 0.58, 6.03], [5.197, 1.028, 11.215], [10.075, 5.595, 10.935], [4.71, 0.629, 8.004], [7.489, 8.835, 5.435], [1.1, 3.504, 14.147], [4.408, 0.924, 6.414], [1.497, 8.371, 11.259], [2.279, 1.025, 11.402], [7.22, 0.104, 7.491], [4.819, 4.916, 12.266], [5.75, 8.758, 8.308], [9.016, 5.047, 7.529], [2.831, 7.26, 6.474], [1.991, 2.596, 11.178], [2.263, 0.107, 10.078], [1.318, 0.357, 6.41], [1.547, 7.996, 7.2], [1.528, 3.555, 9.95], [6.326, 4.36, 12.256], [0.246, 3.017, 9.148], [7.268, 7.373, 6.115], [4.265, 6.544, 6.797], [6.213, 1.122, 12.51], [5.257, 3.793, 6.809], [1.049, 0.831, 7.947], [6.07, 7.524, 12.229], [5.643, 7.14, 6.155], [7.098, 10.354, 5.879], [4.884, 6.487, 12.69], [3.933, 8.495, 10.282], [0.276, 7.023, 7.483], [9.95, 0.468, 11.596], [1.686, 8.349, 16.204], [3.774, 0.672, 11.929], [8.124, 0.929, 5.218], [0.205, 8.312, 12.239], [2.184, 10.156, 20.045], [0.454, 1.91, 23.352], [0.455, 7.165, 23.35], [5.707, 3.063, 23.773], [3.994, 7.75, 17.968], [2.622, 3.635, 18.139], [9.208, 8.315, 23.775], [9.206, 9.75, 22.246], [9.641, 3.365, 18.398], [1.086, 2.37, 18.735], [2.2, 8.313, 23.776], [7.454, 7.166, 23.355], [7.454, 0.661, 21.765], [3.954, 0.661, 21.763], [2.205, 4.499, 22.253], [5.705, 8.314, 23.782], [9.205, 5.872, 23.724], [9.19, 8.962, 16.231], [0.716, 4.877, 17.795], [3.788, 5.245, 17.826], [5.602, 8.859, 18.509], [2.189, 8.769, 18.27], [0.22, 0.737, 19.66], [0.479, 9.989, 18.042], [7.458, 3.387, 21.959], [3.955, 5.912, 21.768], [0.458, 5.904, 21.77], [5.771, 7.408, 19.983], [0.456, 3.378, 21.961], [3.954, 7.163, 23.354], [5.702, 0.623, 23.72], [2.204, 9.748, 22.245], [6.193, 6.242, 17.882], [0.455, 8.628, 21.952], [2.207, 5.87, 23.725], [5.706, 4.503, 22.249], [2.523, 5.548, 15.444], [3.88, 0.781, 19.715], [5.492, 10.162, 20.002], [5.704, 9.751, 22.251], [9.208, 4.501, 22.252], [7.317, 5.83, 19.568], [4.027, 2.508, 18.899], [9.467, 4.599, 20.085], [0.886, 6.333, 16.248], [3.648, 10.333, 17.903], [2.203, 3.06, 23.781], [6.127, 2.369, 16.372], [3.955, 3.386, 21.964], [2.254, 7.334, 19.778], [2.253, 4.727, 20.02], [4.11, 6.202, 19.636], [5.651, 4.798, 20.15], [9.204, 0.62, 23.719], [3.956, 8.634, 21.966], [0.454, 0.654, 21.767], [9.38, 9.733, 20.102], [7.88, 4.429, 18.061], [7.454, 5.913, 21.771], [6.123, 10.226, 16.999], [9.358, 8.64, 18.456], [9.205, 3.062, 23.778], [5.703, 5.872, 23.723], [3.846, 4.078, 13.26], [7.455, 1.917, 23.348], [0.549, 6.037, 19.672], [7.454, 8.635, 21.964], [2.203, 0.618, 23.717], [3.954, 1.913, 23.349], [7.31, 3.767, 16.199], [9.1, 6.999, 19.602], [0.434, 0.614, 15.153], [7.18, 9.115, 16.028], [9.998, 2.342, 14.624], [9.81, 6.045, 15.222], [3.075, 2.798, 16.213], [9.223, 2.845, 16.495], [9.117, 4.546, 11.715], [7.468, 7.198, 12.936], [5.102, 6.266, 16.547], [7.477, 8.466, 17.975], [7.244, 10.134, 14.476], [5.643, 9.058, 12.632], [4.608, 0.234, 14.496], [7.662, 2.919, 12.356], [8.267, 3.679, 14.239], [2.714, 3.896, 14.69], [5.938, 7.828, 15.802], [9.109, 1.777, 19.326], [0.485, 7.377, 18.047], [0.425, 8.554, 13.805], [0.309, 9.416, 15.429], [8.664, 5.722, 13.547], [4.549, 1.106, 16.331]]}, "structure_after_r2SCAN": {"cell_angstrom": [10.5, 10.5, 29.0], "elements": "O O O O O O Si O O O O Si O Si O O O O O O Si Si O O O Si O O Si Si O O Si O O O Si Si O O O Si O Si O Si O O O O O Si Si Si O O Si Si O Si O Si O Si O O O Si O O O Si O Hf Hf O O Hf O Hf Hf O O Hf O O Hf O O O O O Hf Hf Hf O O O O O O Hf O Hf O O O Hf O Hf O Hf Hf Hf O O Hf O O O O O O Hf O O O O O O O O Hf O O O Hf Hf O O Hf Hf O O Ti In O O O O O Ti O O O O In O Ti O O O O Ti In In", "tags": "0111001010010010101010111001010000101100101101000110011100100100110111011222112211222222211111112221222212221112211111212111122211211221212221111111111111111111111111", "positions_angstrom": [[5.513, 0.102, 5.531], [9.78, 0.78, 9.985], [1.096, 5.008, 10.477], [6.212, 7.315, 10.514], [1.048, 9.253, 6.294], [4.401, 6.578, 8.419], [4.334, 3.623, 9.641], [0.268, 1.223, 5.49], [4.914, 2.405, 10.536], [9.171, 1.807, 7.476], [7.974, 6.078, 5.361], [6.12, 10.242, 13.583], [6.774, 4.021, 6.34], [9.333, 6.546, 8.103], [9.225, 1.454, 12.532], [2.059, 8.61, 8.608], [9.658, 9.328, 11.718], [5.366, 3.629, 8.421], [9.46, 6.429, 9.699], [2.837, 3.448, 8.981], [5.105, 7.705, 9.394], [8.251, 4.642, 6.14], [4.287, 4.864, 10.667], [10.323, 6.71, 12.122], [6.3, 5.09, 14.983], [6.03, 10.327, 8.545], [4.247, 4.987, 6.377], [6.088, 0.166, 10.128], [10.263, 1.562, 8.628], [2.483, 8.988, 10.081], [8.074, 7.434, 7.548], [4.642, 2.486, 6.122], [9.298, 1.867, 5.856], [9.106, 3.44, 5.418], [1.031, 0.505, 12.189], [2.879, 0.58, 6.03], [5.232, 1.02, 11.241], [10.138, 5.593, 10.916], [4.71, 0.629, 8.004], [7.489, 8.835, 5.435], [1.314, 3.393, 14.057], [4.408, 0.924, 6.414], [1.573, 8.36, 11.248], [2.348, 1.008, 11.399], [7.22, 0.104, 7.491], [4.988, 4.868, 12.164], [5.75, 8.758, 8.308], [9.016, 5.047, 7.529], [2.831, 7.26, 6.474], [2.013, 2.57, 11.17], [2.387, 0.103, 10.068], [1.318, 0.357, 6.41], [1.547, 7.996, 7.2], [1.541, 3.542, 9.954], [6.504, 4.364, 11.978], [0.245, 3.005, 9.168], [7.268, 7.373, 6.115], [4.265, 6.544, 6.797], [6.315, 1.081, 12.491], [5.257, 3.793, 6.809], [1.049, 0.831, 7.947], [6.183, 7.476, 12.173], [5.643, 7.14, 6.155], [7.098, 10.354, 5.879], [5.016, 6.424, 12.647], [3.982, 8.465, 10.284], [0.276, 7.023, 7.483], [10.01, 0.402, 11.567], [2.066, 8.039, 16.014], [3.823, 0.673, 12.001], [8.124, 0.929, 5.218], [0.301, 8.276, 12.245], [2.678, 9.768, 19.813], [0.962, 1.532, 23.142], [0.963, 6.787, 23.14], [6.215, 2.686, 23.563], [4.398, 7.273, 17.735], [3.036, 3.289, 17.903], [9.716, 7.937, 23.564], [9.714, 9.372, 22.036], [10.107, 2.995, 18.216], [1.567, 2.002, 18.565], [2.708, 7.935, 23.566], [7.962, 6.789, 23.145], [7.962, 0.283, 21.555], [4.462, 0.283, 21.553], [2.713, 4.122, 22.043], [6.213, 7.937, 23.572], [9.713, 5.495, 23.513], [9.538, 8.826, 16.143], [1.193, 4.523, 17.554], [4.292, 4.83, 17.616], [5.99, 8.506, 18.152], [2.65, 8.372, 18.044], [0.707, 0.368, 19.441], [0.94, 9.632, 17.791], [7.966, 3.009, 21.748], [4.463, 5.534, 21.558], [0.966, 5.526, 21.56], [6.164, 7.002, 19.572], [0.964, 3.0, 21.751], [4.462, 6.785, 23.144], [6.21, 0.245, 23.51], [2.712, 9.37, 22.035], [6.771, 5.568, 17.355], [0.963, 8.25, 21.742], [2.715, 5.493, 23.514], [6.214, 4.126, 22.039], [2.899, 5.346, 15.285], [4.384, 0.352, 19.514], [5.955, 9.709, 19.778], [6.212, 9.374, 22.041], [9.716, 4.124, 22.042], [7.695, 5.618, 19.349], [4.476, 1.974, 18.444], [10.168, 4.142, 19.922], [1.197, 6.06, 16.036], [4.207, 9.842, 17.705], [2.711, 2.682, 23.571], [6.494, 2.506, 16.306], [4.463, 3.008, 21.754], [2.687, 6.964, 19.57], [2.786, 4.342, 19.8], [4.483, 5.785, 19.424], [6.118, 4.468, 19.93], [9.712, 0.242, 23.508], [4.464, 8.257, 21.755], [0.962, 0.276, 21.557], [9.887, 9.35, 19.907], [8.433, 4.136, 18.127], [7.962, 5.536, 21.56], [6.788, 10.129, 16.964], [9.765, 8.266, 18.295], [9.713, 2.685, 23.568], [6.211, 5.495, 23.513], [4.128, 3.901, 13.13], [7.963, 1.539, 23.138], [0.985, 5.65, 19.474], [7.962, 8.257, 21.754], [2.711, 0.24, 23.507], [4.462, 1.535, 23.139], [7.654, 3.931, 16.207], [9.574, 6.61, 19.465], [0.7, 0.525, 15.128], [7.618, 8.993, 15.877], [10.191, 2.218, 14.472], [9.977, 5.906, 15.177], [3.397, 2.575, 15.984], [9.471, 2.748, 16.321], [9.224, 4.503, 11.665], [7.593, 7.175, 12.866], [5.462, 6.005, 16.242], [7.896, 7.975, 17.831], [7.542, 9.963, 14.308], [5.756, 9.009, 12.583], [4.963, 0.139, 14.591], [7.774, 2.9, 12.348], [8.476, 3.635, 14.171], [2.977, 3.685, 14.533], [6.208, 7.774, 15.902], [9.584, 1.344, 19.047], [0.885, 7.015, 17.854], [0.594, 8.52, 13.792], [0.696, 9.326, 15.46], [8.717, 5.659, 13.527], [5.094, 1.064, 16.396]]}, "run_times": ["melt and quench of 2 cells with the learned potential PET-MAD, 64 runs (166 atoms): 2,006 to 6,057 s each on 4 vCPUs (AMD EPYC, Intel Xeon).", "r²SCAN relaxation, 127 runs (166 atoms): 87 to 971 s each on 16 vCPUs (AMD EPYC, Intel Xeon).", "HSE06 single point, 4 runs (166 atoms): 554 to 1,938 s each on 16 vCPUs (AMD EPYC, Intel Xeon)."]}